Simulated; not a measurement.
{"formula": "Cs2H2As2O7", "space_group": "C2/c", "property": "spin–orbit splittings at the band edges", "method": {"name": "r²SCAN with spin–orbit coupling", "program": "dft", "known_error": "In our tests on 11 semiconductors with no atom heavier than tellurium, r²SCAN's split-off energies were typically 5% under the measured ones (in Carrier and Wei, arXiv:cond-mat/0403409), while its gaps are usually too narrow, and its spin splittings have had only one test against measurement (Sakano et al., arXiv:1205.3005)."}, "notes": ["The bands, and so the gap, were made self-consistent with spin–orbit coupling, with no atom moved.", "The crystal has an inversion, which with time reversal keeps every level twofold, so no band's spins are split.", "The remaining notes are on the crystal's structure and ground state.", "The gap in r²SCAN is typically 20 to 30% too narrow, by our tests."], "structure": {"cell": {"a": 8.193, "b": 9.238, "c": 11.835, "beta": 90.73}, "sites": [["Cs", "8f", 0.007, 0.2287, 0.021], ["H", "8f", 0.1775, 0.1991, 0.7365], ["As", "8f", 0.1907, 0.4875, 0.7364], ["O", "4e", 0, 0.4215, 0.25], ["O", "8f", 0.1858, 0.3357, 0.811], ["O", "8f", 0.1862, 0.107, 0.6893], ["O", "8f", 0.232, 0.4804, 0.6009]], "relaxed_in": "r²SCAN", "starting_structure": "a guess, made by putting other elements into another crystal's structure, and relaxing or resizing it with learned potentials"}, "values": {"r²SCAN_gap_without_the_coupling_eV": 4.61, "r²SCAN_gap_with_the_coupling_eV": 4.61, "valence_top_at": "Γ", "conduction_bottom_at": "Γ", "valence_spin_splitting_meV": 0, "valence_spin_splitting_coefficient_α_eV_Å": 0, "conduction_spin_splitting_meV": 0, "conduction_spin_splitting_coefficient_α_eV_Å": 0}, "ground_state": {"method": "r²SCAN", "program": "dft", "energy_above_hull_meV_per_atom": 0, "magnetic_order": "none"}, "notes_on_the_results": {"notes": ["Without the coupling, neither edge is a threefold level that lies clear of the other bands, so no split-off energy is given."]}, "run_times": {"this_property": ["r²SCAN+SOC single point with band energies (26 atoms, 24 k-points, with a search for the band edges over many further k-points): 28 s on 16 vCPUs (Intel Xeon)."]}}